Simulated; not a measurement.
{"formula": "Hf2MnRu", "space_group": "Fm-3m", "property": "Mössbauer parameters", "of": {"nucleus": "99Ru"}, "method": {"name": "r²SCAN", "program": "dft", "known_error": "In our tests its isomer shifts missed 11 measured ones by 0.06 mm/s on average, of a range of 1.9."}, "notes": ["The parameters are for atoms at rest. Velocities are for the γ ray of 89.4 keV. The coupling is eQVzz, for the excited level's tabulated quadrupole moment Q of +231 mb (Stone, IAEA, INDC(NDS)-0833, 2021).", "The hyperfine field rests on the calculated magnetic order, leaves out its orbital and dipolar parts, which can be as large, and isn't given as a value. In our tests on two oxides, with parallel spins, it was 0.9 and 2.9 times the measured one.", "The isomer shift is against Ru metal, from the density at the nucleus by a straight line that is fitted to the measured shifts of 11 sites. Four of those are complex ions, which we calculated in salts of our own choice. We haven't compared this nucleus's calculated couplings with measured ones.", "Spin–orbit coupling is left out, which can move the gradients at and beside Hf. In our tests it moved some heavy elements' by next to nothing, and Bi's in Bi₂Se₃ by over half.", "The gradients are those of the magnetic state, whose order, uneven filling of the orbitals or slight distortion can give a site a gradient or an asymmetry that the structure's symmetry forbids.", "A range runs over a site's atoms, which the magnetic state makes differ.", "The remaining notes are on the crystal's structure and ground state.", "r²SCAN can give a metal moments that are too large, or that the real one lacks, and can choose the wrong order."], "caution": "The crystal's structure or ground state is in some doubt; see the notes after the results.", "values": {"sites": {"Ru": {"isomer_shift_mm_per_s": {"from": 0.03, "to": 0.13}, "quadrupole_coupling_mm_per_s": {"from": -0.17, "to": 0.35}, "Vzz_1e21_V_per_m2": {"from": -2.19, "to": 4.57}, "asymmetry": 0, "Vzz_axis": "along ⟨100⟩", "contact_hyperfine_field_T": null}}}, "structure": {"cell": {"a": 6.445}, "sites": [["Hf", "8c", 0.25, 0.25, 0.25], ["Mn", "4a", 0, 0, 0], ["Ru", "4b", 0.5, 0.5, 0.5]], "relaxed_in": "r²SCAN", "starting_structure": "a calculated one from the Alexandria database"}, "ground_state": {"method": "r²SCAN", "program": "dft", "energy_above_hull_meV_per_atom": 104, "magnetic_order": "ferromagnetic"}, "notes_on_the_results": {"notes": ["At Ru the calculation gives a contact hyperfine field of −6.0 to +6.0 T, counted as positive along the crystal's net spin moment.", "By Löwdin's projections, Ru's d orbitals hold 7.38 electrons, and dxy + dx²−y² − (dxz + dyz)/2 − dz² is 0.00, with z along the axis of Vzz. These counts move charge from anions to cations, so they compare only between sites with like neighbours, and to about 0.03 electron. A positive imbalance makes Vzz more positive, but uneven p orbitals, which aren't counted, often outweigh it.", "The structure's symmetry would allow no gradient at Ru, but the calculated crystal lies slightly off that symmetry, by too little to be shown.", "The remaining notes are on the crystal's structure and ground state.", "In its magnetic order, a distortion strains the crystal by up to 1.3% and shifts atoms by up to 0.06 Å, which is averaged out in the structure that is given."]}, "run_times": {"this_property": ["r²SCAN single point with electric field gradients, 2 runs (8 atoms, spin-polarised): 60 s (1,372 k-points) and 86 s (2,916 k-points) on 16 vCPUs (Intel Xeon).", "r²SCAN single point (8 atoms, 640 k-points, spin-polarised): 2.8 min on 4 vCPUs (Intel Xeon).", "Together these used 50 vCPU-minutes."]}}